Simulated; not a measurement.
{"material": "amorphous SiO₂/largely crystalline HfO₂ with an oxide layer of 50% Al and 50% Mg", "family": "dipole layers between amorphous silica and largely crystalline hafnia", "design": {"dopant": "Al", "codopant": "Mg", "share": 50}, "added_cations_1e14_per_cm2": {"Al": 3.63, "Mg": 3.63}, "method": "Learned potentials made this structure. NEP89 quenched the two films, and PET-MAD relaxed them, and then, with every mass set to 25 u, melted the middle of the stack at 5000 K, held it at 3200 K for 4.5 ps, cooled it to 1400 K in 9 ps and then to 100 K, and relaxed it. r²SCAN at 500 eV (PAW, Γ point, dipole correction) then relaxed it for up to 12 steps, towards 0.12 eV/Å. Atoms tagged 0 stayed where the potentials put them, and those tagged 2 moved as one body. The undoped stacks' and crystalline oxides' values were calculated beforehand in the DFT code, with the same PAW files. A threshold shift is the vacuum step of a blank, which is the same stack with a layer of HfO₂, less this stack's.", "check_against_measurements": "This method missed its check: for six elements, differences between mean shifts were 0.32 V off, where 0.25 was allowed and predicting no change gives 0.44. That supports a large change's direction, and not its size. The other quantities are unchecked. Measured with Al alone, in other stacks: +40 mV for each 10¹⁴/cm² (Suarez-Segovia et al., IEEE Electron Device Letters), and +0.12 V for 0.56 nm of its oxide (Zheng et al., IEEE Transactions on Electron Devices, 2022).", "limits": "There is no silicon channel, gate metal or fixed charge, and the layer was put at the interface by hand. The potentials have no explicit long-range electrostatics. PET-MAD's energies favour large dipoles more than r²SCAN's do, so it probably exaggerates differences between layers. The slab's free faces can set its gap. The melt's height is fixed by an assumed volume for each oxide, which the added thickness mostly repeats.", "note": "This is one small glass. Its step scatters from glass to glass by 0.6 to 1.2 V, depending on the layer, so only the mean of many is a prediction. A state's shares are as the DFT code divides it among the atoms, and another division would give other shares.", "zero_of_the_shifts": "The blank only adds HfO₂ to HfO₂, which should shift nothing, yet its vacuum step lies 0.26 ± 0.05 V from that of the stack with no layer, for an unknown cause. So the zero of these shifts is unsure by about that much, and those from the blank were mostly more negative than the measured ones.", "threshold_shift_of_all_cells_V": {"mean": -0.264, "standard_error": 0.083, "cells": 128, "mean_from_the_stack_with_no_layer": 0.0}, "r2SCAN": {"vacuum_step_hafnia_less_silica_eV": -0.684, "slab_gap_eV": 4.271, "highest_filled_state_shares": {"O": 0.96, "Si": 0.0, "Hf": 0.04, "Mg": 0.0, "Al": 0.0}, "lowest_empty_state_shares": {"O": 0.44, "Si": 0.01, "Hf": 0.52, "Mg": 0.02, "Al": 0.01}, "threshold_shift_V": -0.956, "largest_force_left_eV_per_angstrom": 0.054, "dopants": {"Al": {"effective_coordination_number": 4.07, "oxygen_bond_angstrom": 1.778, "share_of_its_oxygens_on_Si": 0.43, "share_of_its_oxygens_on_Hf": 0.43}, "Mg": {"effective_coordination_number": 4.47, "oxygen_bond_angstrom": 2.054, "share_of_its_oxygens_on_Si": 0.4, "share_of_its_oxygens_on_Hf": 0.53}}, "Si_O_Si_bridges": 44, "oxygens_on_one_Si": 8, "O_O_bonds": 0}, "HSE06_on_that_structure": {"vacuum_step_hafnia_less_silica_eV": -0.804, "slab_gap_eV": 5.386}, "structure_from_the_learned_potentials": {"cell_angstrom": [10.5, 10.5, 28.0], "elements": "O O Si O Si O Si O O O O Si O Si O O Si O O O O O O Si O O O O Si O O O Si Si Si O O Si O O Si O Si O O Si Si O O Si O Si Si O Si Si O O O O O O O O O O O Si O O Si Si O O Hf Hf O O O Hf Hf O O O O Hf Hf O Hf O Hf Hf O O O O O O O Hf Hf O O O O O O O O O Hf Hf O O O Hf Hf O O Hf O Hf O O O O Hf O Hf Hf O Hf Hf O O O O O Hf O Hf O O O Mg Mg O O Mg Al Al O O Al O O O O Al O O Mg", "tags": "000011001110110101010000001100001000010110110011101011110100011001001010111221221112122122212111212211112111122112121222212221112221122212121221111111111111111111", "positions_angstrom": [[2.664, 7.051, 7.396], [5.564, 3.476, 7.868], [6.219, 0.589, 6.898], [2.446, 10.055, 8.808], [7.277, 9.149, 12.199], [5.125, 1.561, 14.321], [6.163, 3.412, 6.367], [1.375, 8.033, 5.364], [3.865, 1.253, 12.174], [6.669, 5.855, 9.922], [6.45, 8.157, 11.215], [8.824, 4.387, 7.185], [0.966, 5.551, 14.447], [6.29, 4.376, 10.538], [7.292, 1.156, 8.01], [0.639, 5.473, 10.396], [5.41, 6.345, 5.874], [4.165, 7.128, 9.777], [6.736, 7.254, 5.565], [0.083, 10.367, 9.905], [0.376, 8.959, 7.615], [8.032, 5.595, 7.865], [9.531, 3.603, 8.426], [0.558, 3.048, 8.448], [3.46, 4.846, 8.446], [6.916, 9.828, 6.163], [6.223, 4.228, 12.145], [7.246, 3.268, 9.846], [0.179, 8.973, 6.017], [4.008, 6.889, 5.18], [3.392, 2.081, 8.468], [5.607, 4.732, 5.55], [0.91, 4.079, 11.15], [7.649, 8.38, 6.355], [3.836, 6.4, 8.324], [9.908, 4.815, 6.045], [5.872, 1.86, 5.901], [9.545, 0.229, 11.057], [5.21, 6.528, 7.472], [0.974, 8.007, 10.067], [10.2, 2.364, 13.143], [7.77, 8.082, 7.966], [4.783, 7.902, 11.095], [9.037, 7.013, 9.926], [9.162, 8.438, 5.718], [3.307, 0.58, 7.846], [7.795, 6.716, 8.967], [3.577, 3.804, 14.337], [10.288, 0.98, 12.284], [0.934, 4.253, 5.939], [2.193, 4.098, 12.134], [4.21, 3.451, 8.732], [7.159, 1.677, 9.552], [6.337, 0.091, 12.274], [0.995, 9.315, 9.077], [4.953, 0.393, 11.33], [0.987, 2.714, 5.318], [4.73, 3.758, 10.275], [1.383, 4.032, 7.469], [1.86, 5.415, 5.306], [4.829, 0.07, 7.594], [1.116, 2.982, 9.954], [5.689, 1.149, 10.098], [2.594, 0.757, 6.391], [7.766, 3.491, 6.386], [4.407, 7.243, 12.523], [0.278, 0.039, 5.51], [2.464, 6.873, 5.776], [4.296, 9.467, 10.959], [0.528, 1.597, 7.699], [10.438, 6.905, 10.741], [1.073, 1.298, 6.169], [6.778, 3.478, 15.25], [0.595, 5.465, 17.167], [9.618, 5.245, 18.361], [2.543, 8.749, 22.4], [1.073, 8.752, 21.006], [0.553, 8.885, 17.124], [9.044, 8.76, 20.799], [2.545, 1.747, 22.399], [6.258, 10.448, 17.448], [7.935, 9.116, 17.431], [4.6, 9.654, 14.102], [1.397, 0.001, 22.82], [7.24, 8.994, 13.81], [2.544, 5.245, 22.397], [10.461, 3.499, 21.284], [5.132, 6.993, 19.186], [7.798, 5.251, 22.384], [3.842, 6.998, 22.769], [5.207, 7.0, 21.294], [1.396, 0.448, 16.812], [3.841, 10.498, 22.774], [10.335, 3.503, 19.21], [2.826, 6.913, 17.978], [2.668, 10.217, 18.264], [9.044, 1.75, 20.802], [2.325, 0.44, 15.109], [1.076, 5.248, 21.001], [5.205, 10.5, 21.296], [4.15, 5.422, 18.538], [6.298, 6.973, 15.307], [5.122, 10.441, 19.176], [10.222, 7.041, 19.192], [3.79, 8.754, 20.813], [4.981, 8.946, 16.945], [8.547, 3.736, 17.243], [4.535, 3.492, 19.163], [2.126, 2.112, 17.651], [6.319, 8.751, 21.0], [5.208, 3.499, 21.293], [8.198, 2.163, 15.952], [7.151, 0.437, 15.577], [6.322, 1.748, 21.007], [10.095, 3.621, 12.052], [10.463, 7.0, 21.282], [3.842, 8.602, 18.536], [9.094, 7.003, 22.752], [6.651, 10.498, 22.818], [7.796, 8.751, 22.385], [9.047, 5.252, 20.799], [1.156, 7.042, 16.152], [1.397, 3.5, 22.82], [9.093, 0.002, 22.762], [3.793, 1.746, 20.813], [5.209, 4.927, 16.932], [9.558, 8.776, 18.496], [8.385, 1.131, 10.417], [7.799, 1.749, 22.389], [10.459, 0.002, 21.286], [3.842, 3.495, 22.769], [4.611, 7.708, 14.496], [9.394, 1.855, 18.668], [6.322, 5.251, 20.999], [6.652, 3.503, 22.815], [1.4, 6.997, 22.815], [8.423, 5.411, 14.4], [9.092, 3.501, 22.755], [7.091, 5.328, 16.153], [3.793, 5.246, 20.813], [3.753, 1.652, 18.644], [1.075, 1.751, 21.004], [6.653, 7.002, 22.813], [7.611, 1.428, 17.982], [8.044, 8.154, 15.568], [7.604, 3.942, 13.457], [0.913, 2.676, 14.115], [8.779, 2.372, 13.95], [4.186, 3.427, 12.438], [3.629, 0.698, 14.001], [1.911, 4.136, 13.972], [8.749, 9.427, 11.633], [9.997, 1.365, 16.722], [9.91, 6.267, 13.929], [9.924, 7.554, 15.148], [4.963, 1.546, 17.072], [2.908, 7.368, 15.27], [8.231, 6.364, 17.389], [6.156, 0.104, 14.16], [10.244, 0.075, 19.131], [10.111, 6.912, 12.305], [4.854, 3.04, 15.655]]}, "structure_after_r2SCAN": {"cell_angstrom": [10.5, 10.5, 28.0], "elements": "O O Si O Si O Si O O O O Si O Si O O Si O O O O O O Si O O O O Si O O O Si Si Si O O Si O O Si O Si O O Si Si O O Si O Si Si O Si Si O O O O O O O O O O O Si O O Si Si O O Hf Hf O O O Hf Hf O O O O Hf Hf O Hf O Hf Hf O O O O O O O Hf Hf O O O O O O O O O Hf Hf O O O Hf Hf O O Hf O Hf O O O O Hf O Hf Hf O Hf Hf O O O O O Hf O Hf O O O Mg Mg O O Mg Al Al O O Al O O O O Al O O Mg", "tags": "000011001110110101010000001100001000010110110011101011110100011001001010111221221112122122212111212211112111122112121222212221112221122212121221111111111111111111", "positions_angstrom": [[2.664, 7.051, 7.396], [5.564, 3.476, 7.868], [6.219, 0.589, 6.898], [2.446, 10.055, 8.808], [7.319, 9.194, 12.057], [5.211, 1.738, 14.022], [6.163, 3.412, 6.367], [1.375, 8.033, 5.364], [3.85, 1.273, 12.005], [6.691, 5.906, 9.9], [6.544, 8.246, 10.994], [8.824, 4.387, 7.185], [1.157, 5.656, 14.274], [6.323, 4.421, 10.486], [7.292, 1.156, 8.01], [0.759, 5.515, 10.251], [5.41, 6.345, 5.874], [4.176, 7.126, 9.762], [6.736, 7.254, 5.565], [0.059, 10.404, 9.808], [0.376, 8.959, 7.615], [8.032, 5.595, 7.865], [9.531, 3.603, 8.426], [0.558, 3.048, 8.448], [3.46, 4.846, 8.446], [6.916, 9.828, 6.163], [6.312, 4.274, 12.086], [7.283, 3.33, 9.78], [0.179, 8.973, 6.017], [4.008, 6.889, 5.18], [3.392, 2.081, 8.468], [5.607, 4.732, 5.55], [1.051, 4.153, 11.051], [7.649, 8.38, 6.355], [3.836, 6.4, 8.324], [9.908, 4.815, 6.045], [5.872, 1.86, 5.901], [9.591, 0.295, 10.999], [5.21, 6.528, 7.472], [1.037, 8.055, 10.034], [10.356, 2.442, 12.992], [7.77, 8.082, 7.966], [4.871, 7.949, 11.01], [9.112, 7.006, 9.853], [9.162, 8.438, 5.718], [3.307, 0.58, 7.846], [7.826, 6.733, 8.956], [3.706, 3.91, 14.238], [10.437, 1.056, 12.144], [0.934, 4.253, 5.939], [2.342, 4.185, 12.01], [4.21, 3.451, 8.732], [7.187, 1.736, 9.523], [6.396, 0.142, 12.098], [1.002, 9.343, 9.054], [4.971, 0.429, 11.201], [0.987, 2.714, 5.318], [4.769, 3.794, 10.254], [1.383, 4.032, 7.469], [1.86, 5.415, 5.306], [4.829, 0.07, 7.594], [1.193, 2.99, 9.913], [5.694, 1.244, 10.009], [2.594, 0.757, 6.391], [7.766, 3.491, 6.386], [4.625, 7.364, 12.482], [0.278, 0.039, 5.51], [2.464, 6.873, 5.776], [4.357, 9.498, 10.814], [0.528, 1.597, 7.699], [10.525, 6.918, 10.641], [1.073, 1.298, 6.169], [6.961, 3.536, 15.065], [0.855, 5.483, 16.924], [9.88, 5.288, 18.12], [2.835, 8.784, 22.092], [1.364, 8.787, 20.699], [0.784, 8.942, 16.891], [9.335, 8.796, 20.492], [2.837, 1.782, 22.092], [6.493, 10.498, 17.164], [8.155, 9.2, 17.155], [4.696, 9.811, 13.954], [1.689, 0.036, 22.513], [7.221, 9.004, 13.657], [2.836, 5.28, 22.09], [10.752, 3.534, 20.977], [5.373, 7.023, 18.876], [8.089, 5.286, 22.076], [4.134, 7.033, 22.462], [5.499, 7.035, 20.987], [1.559, 0.492, 16.617], [4.132, 10.534, 22.467], [10.604, 3.527, 18.918], [3.036, 6.985, 17.736], [2.92, 10.252, 18.007], [9.336, 1.785, 20.494], [2.412, 0.501, 14.898], [1.367, 5.283, 20.694], [5.496, 10.535, 20.989], [4.34, 5.461, 18.286], [6.54, 6.991, 15.167], [5.388, 10.448, 18.872], [10.517, 7.091, 18.902], [4.081, 8.789, 20.506], [5.2, 8.976, 16.592], [8.76, 3.783, 17.046], [4.783, 3.521, 18.868], [2.334, 2.16, 17.417], [6.611, 8.786, 20.693], [5.5, 3.534, 20.986], [8.372, 2.234, 15.732], [7.295, 0.547, 15.291], [6.613, 1.783, 20.7], [10.226, 3.722, 11.94], [10.754, 7.035, 20.975], [4.09, 8.644, 18.25], [9.386, 7.038, 22.445], [6.943, 10.533, 22.511], [8.088, 8.786, 22.078], [9.339, 5.287, 20.492], [1.388, 7.105, 15.953], [1.689, 3.535, 22.513], [9.384, 0.038, 22.455], [4.085, 1.782, 20.506], [5.408, 4.969, 16.705], [9.775, 8.803, 18.229], [8.409, 1.208, 10.406], [8.091, 1.784, 22.082], [10.751, 0.038, 20.979], [4.133, 3.53, 22.462], [4.87, 7.888, 14.466], [9.601, 1.916, 18.39], [6.613, 5.286, 20.692], [6.944, 3.538, 22.508], [1.691, 7.032, 22.508], [8.627, 5.441, 14.27], [9.384, 3.536, 22.448], [7.316, 5.37, 16.004], [4.085, 5.281, 20.506], [3.975, 1.687, 18.358], [1.367, 1.786, 20.697], [6.945, 7.037, 22.506], [7.797, 1.488, 17.726], [8.223, 8.182, 15.356], [7.778, 4.021, 13.29], [1.068, 2.764, 13.958], [8.921, 2.428, 13.749], [4.344, 3.443, 12.4], [3.706, 0.801, 13.814], [2.065, 4.227, 13.841], [8.824, 9.496, 11.604], [10.186, 1.424, 16.456], [10.083, 6.322, 13.808], [10.105, 7.628, 14.986], [5.161, 1.57, 16.781], [3.127, 7.445, 15.074], [8.474, 6.439, 17.217], [6.222, 0.26, 13.949], [10.486, 0.122, 18.82], [10.212, 6.932, 12.192], [5.035, 3.149, 15.464]]}, "run_times": ["melt and quench of 2 cells with the learned potential PET-MAD, 64 runs (162 atoms): 2,383 to 5,736 s each on 4 vCPUs (AMD EPYC, Intel Xeon).", "r²SCAN relaxation, 128 runs (162 atoms): 90 to 1,083 s each on 16 vCPUs (AMD EPYC, Intel Xeon).", "HSE06 single point, 4 runs (162 atoms): 473 to 665 s each on 16 vCPUs (AMD EPYC, Intel Xeon)."]}